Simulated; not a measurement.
{"step": "Al(CH3CH(CH2)CH3)Cl* → AlCl* + CH3CH(CH2)CH3*", "abbreviations": {"CH3CH(CH2)CH3": "isobutyl, C4H9"}, "face": "D0₂₃-ZrAl₃(110)", "about": "Part of a network of reactions for the thermal atomic layer deposition of ZrAl3 on itself. The slab was cut from the crystal at rev-vdW-DF2's lattice (a = 4.007, c = 17.296 Å), and is 8.6 Å thick, with its lowest 57% of atoms held and Al outermost. In rev-vdW-DF2 it had the lowest surface energy of 26 endings of 5 low-index faces that aren't polar, each in its smallest cell, at chemical potentials midway between those of the film's equilibria with its two neighbouring solids. In rev-vdW-DF2's tests of this slab with Cl, CO and an adatom, a finer k-mesh than the energies' moved an energy of adsorption by up to 0.03 eV (1.9%), a wider cell (where the site was the same) by 0.01 eV (0.7%), and more held layers by 0.05 eV (3.6%), where the percentages are of those energies' mean size. The film is taken to be this form of the crystal, though it may grow in another, or be amorphous.", "method": "Plane-wave PAW DFT in our DFT code. rev-vdW-DF2 made the structures and vibrations, from starts that learned potentials proposed, and r²SCAN+rVV10, optB88-vdW and RPBE are single points on those structures. optB88-vdW is close kin to rev-vdW-DF2, so their agreement shows little, and RPBE has no dispersion, so it binds large fragments too weakly. A star marks what is adsorbed. Each fragment is alone in its cell on a clean face, where a film that grows is crowded and rough. Energies are electronic, with no zero-point energy unless they say so. The slab is Al66Zr18, with its lowest 48 atoms held, in a cell of 1.47 nm² by 27.5 Å, with a dipole correction. Its k-mesh is 2×2 shifted for structures and 3×3 shifted for energies, which are extrapolated from a Gaussian smearing of 0.2 eV. Each energy had a search for lower electronic states. rev-vdW-DF2's also tested for a magnet, and the other methods have spin only where it found one. Wavenumbers are with the slab held still, so by the reduced mass the stretch of a bond to one of its atoms is too low, by up to about half where that atom is much the lighter. Reactants and products are each at their lowest found, and apart, from runs that aren't among those timed here. Atoms count as bonded within 1.22 times the sum of their covalent radii plus 0.1 Å, and hollows of different stacking aren't told apart.", "search": "The learned potential PET-MAD began 18 scans and 40 guesses with the bonds half made, and refined the lowest, which it also tried at 24 other places. Another learned potential climbed from 32 copies of the lowest tops. DFT tried 4 of the lowest paths, and a lower one may exist. Moves between sites and conformers are taken to be faster than the step. One calculator jumped between all these structures, which is the likely cause of any warning on its trajectory's energy.", "known_errors": ["Against 15 barriers of small molecules on Ru, Rh, Ir and NiAl, derived from measurements (three are those of functionals that match molecular beams, one of them RPBE), the mean absolute error was 0.41 eV (46% of the mean size) in rev-vdW-DF2, 0.50 (55%) in r²SCAN+rVV10, 0.35 (39%) in optB88-vdW and 0.16 (18%) in RPBE. On average rev-vdW-DF2 put the 7 from the gas 0.56 eV (77%) too low, the 5 splittings on the surface 0.29 eV (31%) too low and the 3 recombinations 0.28 eV (22%) too high. In rev-vdW-DF2, 29 differences between them of over 0.2 eV (0.87 on average) were 58% off, and 86% had the right sign. So rev-vdW-DF2 missed our pass mark (0.2 eV and 25%, with differences under 50% off and 85% right in sign). RPBE met it. Trends between faces are barely tested. No measured case had a halogen, a precursor or a large ligand, or was on Mo or a silicide.", "In all 26 whole reactions that were checked against tabulated enthalpies (of metal halides, carbonyls and RuO₄), all four methods put the way from the gaseous precursor to the film too far uphill, by a mean 1.6 to 1.9 eV a molecule (47% to 57% of the mean size). Their spread doesn't show this error, and how it's shared among the steps is unknown.", "A random 162 steps were searched again on PET-MAD alone, about three times as hard and from another seed. In rev-vdW-DF2 its top was over 0.1 eV lower (about 14% of a typical barrier) in 24, and that much higher in 11. Only 10 of the lower ones were converged saddles that lead to the products, and those were at most 0.5 eV lower.", "As a test of the program alone, VASP made r²SCAN+rVV10 single points on the same structures for 1099 steps of smaller fragments without spin. Its barriers differed from our DFT code's by a mean 0.004 eV (0.6% of their mean size), and by at most 0.03."], "outcome": "The top is a saddle that was converged on DFT's forces, with a negative curvature along its mode. DFT relaxations from its two sides gave the structures before and after it. Those could stop at 0.05 eV/Å, so either may be a shelf and no true minimum.", "top_above_the_reactants_eV": {"r²SCAN+rVV10": 0.54, "optB88-vdW": 0.59, "RPBE": 0.62}, "reaction_energy_eV": {"rev-vdW-DF2": 0.42, "r²SCAN+rVV10": 0.39, "optB88-vdW": 0.43, "RPBE": 0.3, "range": "0.13 eV, 34% of their mean size (0.04 eV without RPBE)", "signs": "agree"}, "rates": {"about": "By transition-state theory, at kT/h over the highest in free energy of the top and the two sides, with no tunnelling, diffusion or count of equivalent paths. Where two fragments meet, a constant is per site, and is to be multiplied by both coverages. The adsorbate's atoms vibrate harmonically on a rigid slab, with imaginary modes and those under 50 cm⁻¹ raised to that, which understates the entropy of what is loosely bound.", "°C": [200, 300, 400], "forward": {"rev-vdW-DF2_zero_point_change_to_the_top_eV": -0.01, "rev-vdW-DF2_prefactor_over_the_top_at_300_°C_per_s": "1.6e+12", "log10_rate_constant_per_s": {"rev-vdW-DF2": [6.3, 7.3, 8.1], "r²SCAN+rVV10": [6.5, 7.5, 8.2], "optB88-vdW": [6.1, 7.2, 7.9], "RPBE": [5.7, 6.9, 7.7], "range": [0.8, 0.6, 0.5], "range_without_RPBE": [0.4, 0.3, 0.3]}}, "backward": {"rev-vdW-DF2_zero_point_change_to_the_top_eV": 0.01, "rev-vdW-DF2_prefactor_over_the_top_at_300_°C_per_s": "6.5e+11", "log10_rate_constant_per_s": {"rev-vdW-DF2": [10.2, 10.5, 10.7], "r²SCAN+rVV10": [10.1, 10.4, 10.6], "optB88-vdW": [10.1, 10.4, 10.6], "RPBE": [8.4, 9.0, 9.4], "range": [1.8, 1.5, 1.3], "range_without_RPBE": [0.1, 0.1, 0.1]}}}, "in_rev-vdW-DF2": {"apart": {"Al(CH3CH(CH2)CH3)Cl*": "Al to 4 Al and 1 Zr; Cl to 1 Al", "AlCl*": "Al to 5 Al", "CH3CH(CH2)CH3*": "C to 1 Al"}, "along_the_path": {"before": {"eV_against_the_top_on_the_structures_mesh": -0.48, "parting_Al1–C2_Å": 2.0, "bonded": "Al to 4 Al and 1 Zr; Cl to 1 Al"}, "top": {"eV_against_the_top_on_the_structures_mesh": 0.0, "parting_Al1–C2_Å": 2.13, "bonded": "Al to 4 Al and 1 Zr; C to 1 Al"}, "after": {"eV_against_the_top_on_the_structures_mesh": -0.16, "parting_Al1–C2_Å": 3.42, "bonded": "Al to 3 Al and 1 Zr; C to 1 Al"}}, "at_the_top": {"bonds_to_the_slab_Å": {"Al1–Al(s)": [2.65, 2.88, 3.07, 3.17], "Al1–Zr(s)": [2.74], "C2–Al(s)": [2.43]}, "own_bonds_Å": {"Al1–C2": 2.13, "C2–C5": 1.55, "C5–C7": 1.53, "C5–C11": 1.53, "Al1–Cl15": 2.19}, "bader_charge_e": -0.64, "bader_charges_e": {"Al1": 1.01, "C2": -0.82, "C5": 0.09, "C7": 0.01, "C11": 0.01, "Cl15": -0.83}, "work_function_eV": {"clean": 4.21, "with_it": 4.13}, "d_band_centre_of_the_bonded_atoms_when_clean_eV": 1.24, "largest_move_of_a_slab_atom_Å": 0.13, "wavenumbers_cm-1": "42i 39 49 62 79 110 116 128 186 206 243 267 299 363 414 439 476 502 780 893 931 940 988 1022 1141 1158 1180 1292 1308 1346 1350 1368 1426 1435 1445 1452 2789 2886 2895 2903 2910 2971 2979 2996 3014", "structure_Å": "Al1 0.00 0.00 1.24; C2 1.79 0.20 2.39; H3 1.07 0.90 2.89; H4 2.59 0.91 2.12; C5 2.30 -0.79 3.46; H6 2.40 -0.22 4.40; C7 1.34 -1.95 3.72; H8 1.22 -2.57 2.81; H9 1.72 -2.61 4.52; H10 0.34 -1.60 4.02; C11 3.69 -1.33 3.11; H12 3.66 -1.94 2.19; H13 4.08 -1.96 3.92; H14 4.42 -0.51 2.94; Cl15 -1.64 0.05 2.69; Zr(s) -0.12 -0.05 -1.50; Al(s) 2.36 -0.50 0.13; Al(s) 0.37 -2.56 -0.02; Al(s) -2.74 0.49 -0.30; Al(s) -0.70 2.56 -0.31"}}, "run_times": ["a search for a fragment's poses with the learned potential PET-MAD (99 atoms): 911 s on 16 vCPUs (AMD EPYC).", "a search for a step's saddles with the learned potential PET-MAD (99 atoms): 1,600 s on 16 vCPUs (AMD EPYC).", "rev-vdW-DF2 search for a saddle and its ends in our DFT code, with the learned potential PET-MAD choosing the steps, 2 runs (99 atoms): 141 to 1,534 s each on 16 vCPUs (AMD EPYC, Intel Xeon).", "rev-vdW-DF2 relaxation of a slab in our DFT code (84 atoms): 34 s on 16 vCPUs (Intel Xeon).", "rev-vdW-DF2 single point on a slab in our DFT code, with a search for lower electronic states, 3 runs (84 to 99 atoms): 20 to 744 s each on 16 vCPUs (AMD EPYC, Intel Xeon).", "r²SCAN+rVV10 single point on a slab in our DFT code, with a search for lower electronic states, 2 runs (84 to 99 atoms): 112 to 270 s each on 16 vCPUs (AMD EPYC, Intel Xeon).", "optB88-vdW single point on a slab in our DFT code, with a search for lower electronic states, 2 runs (84 to 99 atoms): 71 to 94 s each on 16 vCPUs (AMD EPYC, Intel Xeon).", "RPBE single point on a slab in our DFT code, with a search for lower electronic states, 2 runs (84 to 99 atoms): 30 to 42 s each on 16 vCPUs (AMD EPYC).", "searches for saddles and their ends with a learned potential, and not DFT (99 atoms): 32 s on one shared H100.", "rev-vdW-DF2 force constants of an adsorbate by finite differences in our DFT code, 3 runs (99 atoms): 429 to 928 s each on 16 vCPUs (AMD EPYC, Intel Xeon)."]}